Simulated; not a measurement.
{"material": "amorphous SiO₂/largely crystalline HfO₂ with an oxide layer of 75% B and 25% Hg", "family": "dipole layers between amorphous silica and largely crystalline hafnia", "design": {"dopant": "Hg", "codopant": "B", "share": 75}, "added_cations_1e14_per_cm2": {"B": 5.44, "Hg": 1.81}, "method": "Learned potentials made this structure. NEP89 quenched the two films, and PET-MAD relaxed them, and then, with every mass set to 25 u, melted the middle of the stack at 5000 K, held it at 3200 K for 4.5 ps, cooled it to 1400 K in 9 ps and then to 100 K, and relaxed it. r²SCAN at 500 eV (PAW, Γ point, dipole correction) then relaxed it for up to 12 steps, towards 0.12 eV/Å. Atoms tagged 0 stayed where the potentials put them, and those tagged 2 moved as one body. The undoped stacks' and crystalline oxides' values were calculated beforehand in the DFT code, with the same PAW files. A threshold shift is the vacuum step of a blank, which is the same stack with a layer of HfO₂, less this stack's.", "check_against_measurements": "This method missed its check: for six elements, differences between mean shifts were 0.32 V off, where 0.25 was allowed and predicting no change gives 0.44. That supports a large change's direction, and not its size. The other quantities are unchecked. No measured shift was compared for B. No measured shift was compared for Hg.", "limits": "There is no silicon channel, gate metal or fixed charge, and the layer was put at the interface by hand. The potentials have no explicit long-range electrostatics. PET-MAD's energies favour large dipoles more than r²SCAN's do, so it probably exaggerates differences between layers. The slab's free faces can set its gap. The melt's height is fixed by an assumed volume for each oxide, which the added thickness mostly repeats.", "note": "This is one small glass. Its step scatters from glass to glass by 0.6 to 1.2 V, depending on the layer, so only the mean of many is a prediction. A state's shares are as the DFT code divides it among the atoms, and another division would give other shares.", "zero_of_the_shifts": "The blank only adds HfO₂ to HfO₂, which should shift nothing, yet its vacuum step lies 0.26 ± 0.05 V from that of the stack with no layer, for an unknown cause. So the zero of these shifts is unsure by about that much, and those from the blank were mostly more negative than the measured ones.", "threshold_shift_of_all_cells_V": {"mean": -0.563, "standard_error": 0.1, "cells": 96, "mean_from_the_stack_with_no_layer": -0.303}, "r2SCAN": {"vacuum_step_hafnia_less_silica_eV": 0.408, "slab_gap_eV": 1.689, "highest_filled_state_shares": {"O": 0.95, "Si": 0.0, "Hf": 0.05, "B": 0.0, "Hg": 0.0}, "lowest_empty_state_shares": {"O": 0.46, "Si": 0.02, "Hf": 0.04, "B": 0.01, "Hg": 0.47}, "threshold_shift_V": -1.553, "largest_force_left_eV_per_angstrom": 0.725, "dopants": {"B": {"effective_coordination_number": 2.94, "oxygen_bond_angstrom": 1.374, "share_of_its_oxygens_on_Si": 0.12, "share_of_its_oxygens_on_Hf": 0.81}, "Hg": {"effective_coordination_number": 2.04, "oxygen_bond_angstrom": 2.04, "share_of_its_oxygens_on_Si": 0.25, "share_of_its_oxygens_on_Hf": 0.75}}, "Si_O_Si_bridges": 47, "oxygens_on_one_Si": 3, "O_O_bonds": 0}, "structure_from_the_learned_potentials": {"cell_angstrom": [10.5, 10.5, 29.0], "elements": "O O O O O O O O O Si O O Si Si O Si Si Si O O O O O O O Si O O O O O Si O O O O O O O O O O Si Si Si O Si O O O Si O O O Si Si O O Si Si Si O Si O Si Si O O Si O Si Si O Hf O O Hf Hf Hf O O Hf Hf O O O O Hf O O O O Hf Hf Hf Hf Hf O O O O Hf Hf O O O Hf O Hf O O O Hf Hf O O Hf O O Hf O Hf O O O Hf Hf O O O O O O Hf O O O O O O O O O O O B O O O B B O B Hg O O O Hg O B O B O", "tags": "0110111011010100010100100010011100100001110011011111110100010000010011112111221212211112112211111122211222221222112122222212122111112212221211111111111111111111111", "positions_angstrom": [[2.528, 2.356, 7.911], [2.889, 8.15, 11.115], [9.524, 0.497, 10.767], [9.384, 2.866, 5.638], [2.487, 2.937, 12.21], [0.23, 4.354, 11.905], [9.476, 10.067, 13.312], [5.701, 1.542, 8.296], [4.019, 2.151, 10.204], [1.678, 7.862, 10.09], [9.777, 0.232, 5.908], [0.802, 6.658, 10.743], [1.121, 2.605, 8.685], [9.521, 0.861, 12.369], [4.651, 5.591, 5.368], [5.046, 5.304, 8.522], [5.757, 1.38, 6.683], [9.841, 9.673, 9.929], [10.267, 6.33, 7.724], [8.376, 1.946, 12.572], [6.161, 8.542, 8.026], [0.676, 4.146, 8.528], [6.323, 9.341, 15.035], [8.3, 8.687, 6.356], [2.06, 7.514, 8.509], [2.782, 2.344, 6.292], [3.317, 0.26, 11.764], [6.246, 7.569, 5.583], [6.214, 5.723, 7.491], [9.021, 8.513, 10.649], [0.9, 9.276, 10.027], [10.093, 5.694, 11.243], [2.756, 3.814, 5.604], [6.211, 10.37, 6.209], [6.563, 2.096, 10.8], [10.495, 1.789, 7.843], [9.468, 9.701, 8.362], [2.093, 6.323, 6.199], [4.251, 1.66, 6.07], [5.048, 9.198, 10.28], [1.052, 2.304, 10.24], [6.888, 7.263, 10.399], [6.706, 8.83, 6.529], [8.045, 3.649, 6.224], [3.976, 9.282, 11.524], [4.793, 2.339, 12.699], [3.29, 5.213, 6.187], [7.26, 8.404, 12.723], [0.335, 1.755, 12.676], [4.718, 6.674, 9.324], [3.584, 1.862, 11.73], [5.579, 4.045, 9.358], [6.412, 0.426, 12.925], [8.949, 6.452, 12.124], [1.117, 7.121, 7.238], [6.763, 1.955, 12.439], [1.428, 1.684, 5.643], [7.371, 4.934, 5.396], [9.78, 4.975, 8.49], [0.952, 2.906, 11.758], [6.162, 5.963, 5.885], [6.855, 2.518, 6.248], [9.676, 9.382, 6.791], [8.59, 4.231, 7.664], [10.389, 1.69, 6.212], [5.73, 7.948, 9.488], [3.717, 4.89, 7.717], [0.492, 8.458, 6.546], [6.186, 9.413, 13.429], [9.223, 5.23, 9.952], [5.502, 2.442, 9.641], [7.997, 7.656, 11.521], [3.614, 8.993, 23.632], [5.721, 1.264, 16.258], [1.874, 2.735, 19.17], [3.581, 5.052, 20.073], [1.865, 2.592, 23.202], [1.866, 7.841, 23.199], [9.002, 6.07, 19.413], [7.117, 6.552, 23.568], [4.194, 0.828, 15.04], [3.614, 5.177, 22.101], [5.365, 7.84, 23.2], [3.652, 0.064, 19.942], [2.371, 6.023, 15.373], [7.72, 1.363, 15.928], [1.73, 1.292, 17.023], [0.119, 10.427, 22.101], [5.069, 8.045, 19.183], [0.889, 5.667, 17.327], [0.113, 3.743, 23.625], [5.364, 9.307, 21.812], [1.857, 0.767, 19.224], [2.952, 10.236, 16.045], [5.164, 6.123, 19.439], [9.048, 9.629, 18.62], [4.492, 4.907, 16.07], [10.065, 1.756, 16.003], [0.116, 6.553, 23.568], [3.616, 1.303, 23.574], [1.866, 4.056, 21.81], [10.002, 9.006, 14.902], [5.466, 9.977, 19.091], [8.868, 9.311, 21.808], [1.867, 1.33, 21.62], [8.868, 6.582, 21.614], [8.865, 2.59, 23.194], [0.116, 8.994, 23.626], [7.678, 2.026, 19.376], [7.112, 3.741, 23.621], [5.362, 1.328, 21.614], [7.116, 1.301, 23.565], [7.01, 7.822, 16.231], [1.972, 4.61, 18.853], [5.365, 6.579, 21.616], [9.594, 7.848, 19.151], [5.364, 2.591, 23.195], [8.865, 4.06, 21.807], [8.871, 1.331, 21.612], [0.115, 5.176, 22.1], [1.868, 6.578, 21.616], [7.116, 10.425, 22.099], [0.088, 0.04, 19.859], [3.615, 3.744, 23.627], [8.608, 7.639, 15.178], [7.114, 5.176, 22.099], [3.615, 10.426, 22.105], [1.986, 9.627, 17.925], [6.578, 3.316, 13.43], [4.613, 10.314, 17.322], [5.658, 6.501, 15.804], [7.157, 9.083, 17.857], [1.868, 9.305, 21.808], [8.867, 7.843, 23.196], [7.34, 10.483, 19.977], [3.615, 6.551, 23.571], [0.116, 1.302, 23.571], [5.363, 4.058, 21.805], [3.62, 6.021, 17.911], [7.116, 8.992, 23.625], [7.971, 3.849, 18.516], [0.185, 5.104, 19.894], [7.092, 5.668, 20.069], [7.932, 6.026, 17.59], [1.064, 0.082, 15.173], [1.797, 5.269, 16.405], [4.478, 4.387, 14.082], [2.981, 8.318, 15.454], [4.727, 8.897, 12.898], [8.867, 1.461, 16.586], [5.208, 3.468, 13.49], [2.524, 4.138, 16.717], [7.227, 4.875, 17.939], [2.646, 7.782, 18.118], [6.106, 1.551, 18.407], [5.298, 3.115, 16.226], [0.918, 7.699, 14.479], [8.858, 4.567, 14.835], [5.859, 4.889, 17.915], [2.084, 7.378, 15.067], [8.884, 1.292, 18.027], [0.752, 1.072, 16.099], [9.7, 9.582, 16.796]]}, "structure_after_r2SCAN": {"cell_angstrom": [10.5, 10.5, 29.0], "elements": "O O O O O O O O O Si O O Si Si O Si Si Si O O O O O O O Si O O O O O Si O O O O O O O O O O Si Si Si O Si O O O Si O O O Si Si O O Si Si Si O Si O Si Si O O Si O Si Si O Hf O O Hf Hf Hf O O Hf Hf O O O O Hf O O O O Hf Hf Hf Hf Hf O O O O Hf Hf O O O Hf O Hf O O O Hf Hf O O Hf O O Hf O Hf O O O Hf Hf O O O O O O Hf O O O O O O O O O O O B O O O B B O B Hg O O O Hg O B O B O", "tags": "0110111011010100010100100010011100100001110011011111110100010000010011112111221212211112112211111122211222221222112122222212122111112212221211111111111111111111111", "positions_angstrom": [[2.528, 2.356, 7.911], [2.927, 8.09, 11.107], [9.524, 0.436, 10.749], [9.384, 2.866, 5.638], [2.577, 2.763, 12.312], [0.332, 4.255, 11.956], [9.527, 9.829, 13.181], [5.701, 1.542, 8.296], [4.106, 2.119, 10.285], [1.717, 7.824, 10.079], [9.777, 0.232, 5.908], [0.884, 6.58, 10.733], [1.121, 2.605, 8.685], [9.588, 0.706, 12.361], [4.651, 5.591, 5.368], [5.046, 5.304, 8.522], [5.757, 1.38, 6.683], [9.883, 9.625, 9.901], [10.267, 6.33, 7.724], [8.428, 1.784, 12.652], [6.161, 8.542, 8.026], [0.676, 4.146, 8.528], [6.494, 8.973, 14.964], [8.3, 8.687, 6.356], [2.06, 7.514, 8.509], [2.782, 2.344, 6.292], [3.44, 0.146, 11.795], [6.246, 7.569, 5.583], [6.214, 5.723, 7.491], [9.111, 8.401, 10.574], [0.94, 9.244, 10.06], [10.219, 5.588, 11.228], [2.756, 3.814, 5.604], [6.211, 10.37, 6.209], [6.646, 2.029, 10.777], [10.495, 1.789, 7.843], [9.468, 9.701, 8.362], [2.093, 6.323, 6.199], [4.251, 1.66, 6.07], [5.139, 9.139, 10.299], [1.125, 2.278, 10.251], [6.965, 7.154, 10.284], [6.706, 8.83, 6.529], [8.045, 3.649, 6.224], [4.057, 9.159, 11.517], [4.976, 2.177, 12.752], [3.29, 5.213, 6.187], [7.357, 8.233, 12.635], [0.395, 1.614, 12.676], [4.716, 6.657, 9.35], [3.688, 1.734, 11.778], [5.588, 4.038, 9.374], [6.488, 0.235, 12.901], [9.032, 6.356, 12.081], [1.117, 7.121, 7.238], [6.828, 1.764, 12.379], [1.428, 1.684, 5.643], [7.371, 4.934, 5.396], [9.78, 4.975, 8.49], [1.048, 2.781, 11.79], [6.162, 5.963, 5.885], [6.855, 2.518, 6.248], [9.676, 9.382, 6.791], [8.59, 4.231, 7.664], [10.389, 1.69, 6.212], [5.768, 7.895, 9.453], [3.717, 4.89, 7.717], [0.492, 8.458, 6.546], [6.268, 9.196, 13.374], [9.28, 5.141, 9.99], [5.55, 2.437, 9.631], [8.071, 7.535, 11.388], [3.639, 8.274, 23.361], [5.716, 0.744, 16.084], [1.854, 2.093, 18.921], [3.633, 4.32, 19.785], [1.89, 1.874, 22.931], [1.89, 7.123, 22.928], [9.039, 5.401, 19.173], [7.142, 5.834, 23.297], [4.178, 0.3, 14.844], [3.639, 4.459, 21.83], [5.39, 7.122, 22.929], [3.635, -0.605, 19.691], [2.32, 5.488, 15.193], [7.697, 1.016, 15.738], [1.76, 0.725, 16.734], [0.143, 9.709, 21.83], [5.046, 7.436, 18.972], [0.801, 4.954, 17.065], [0.138, 3.024, 23.354], [5.389, 8.589, 21.541], [1.844, 0.138, 19.054], [2.966, 9.644, 15.855], [5.163, 5.517, 19.234], [9.027, 8.986, 18.422], [4.487, 4.479, 16.0], [10.06, 1.178, 15.77], [0.141, 5.835, 23.297], [3.641, 0.584, 23.303], [1.89, 3.338, 21.539], [9.96, 8.441, 14.559], [5.456, 9.362, 18.891], [8.892, 8.593, 21.537], [1.892, 0.612, 21.349], [8.893, 5.864, 21.343], [8.89, 1.872, 22.924], [0.141, 8.276, 23.355], [7.74, 1.39, 19.171], [7.137, 3.022, 23.35], [5.387, 0.61, 21.343], [7.141, 0.583, 23.294], [7.107, 7.32, 16.117], [1.963, 3.961, 18.644], [5.39, 5.861, 21.346], [9.555, 7.196, 18.876], [5.388, 1.873, 22.924], [8.889, 3.341, 21.536], [8.896, 0.613, 21.341], [0.139, 4.458, 21.829], [1.892, 5.86, 21.346], [7.14, 9.706, 21.828], [0.065, -0.636, 19.609], [3.64, 3.025, 23.357], [8.555, 6.742, 14.775], [7.139, 4.458, 21.829], [3.64, 9.707, 21.834], [1.907, 9.037, 17.696], [6.702, 3.318, 13.318], [4.601, 9.738, 17.11], [5.63, 6.164, 15.77], [7.108, 8.474, 17.726], [1.893, 8.587, 21.537], [8.891, 7.125, 22.925], [7.4, 9.854, 19.707], [3.64, 5.833, 23.301], [0.14, 0.583, 23.301], [5.388, 3.339, 21.534], [3.592, 5.503, 17.719], [7.14, 8.274, 23.354], [7.958, 3.181, 18.242], [0.201, 4.422, 19.645], [7.11, 4.987, 19.764], [7.913, 5.378, 17.307], [0.952, -0.643, 15.052], [1.789, 4.666, 16.201], [4.568, 4.349, 13.924], [2.924, 7.78, 15.155], [4.813, 8.685, 12.861], [8.861, 0.935, 16.38], [5.292, 3.383, 13.452], [2.597, 3.58, 16.496], [7.209, 4.244, 17.741], [2.622, 7.23, 17.93], [6.152, 0.962, 18.179], [5.293, 2.625, 15.819], [0.848, 7.103, 14.225], [7.866, 4.895, 14.096], [5.835, 4.248, 17.676], [2.033, 6.816, 14.836], [8.92, 0.624, 17.773], [0.74, 0.474, 15.876], [9.325, 8.697, 16.407]]}, "run_times": ["melt and quench of 2 cells with the learned potential PET-MAD, 64 runs (163 atoms): 2,008 to 6,392 s each on 4 vCPUs (AMD EPYC, Intel Xeon).", "r²SCAN relaxation, 120 runs (163 atoms): 135 to 1,587 s each on 16 vCPUs (AMD EPYC, Intel Xeon).", "HSE06 single point, 3 runs (163 atoms): 745 to 1,022 s each on 16 vCPUs (Intel Xeon)."]}